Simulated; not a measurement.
{"formula": "ZrIrSn", "space_group": "P-62c", "property": "electric field gradients and quadrupole couplings", "method": {"name": "r²SCAN", "program": "dft", "known_error": "These runs use's own PAW data, which differ from the ground state's."}, "notes": ["The gradients are for atoms at rest. Vzz is the tensor's principal value of largest size. A coupling is the size of eQVzz/h, for the isotope's tabulated quadrupole moment Q (Stone, IAEA, INDC(NDS)-0833, 2021). A site's number counts its element's sites in the structure's order.", "Spin–orbit coupling is left out, which can move the gradients at and beside Ir and Sn. In our tests it moved some heavy elements' by next to nothing, and Bi's in Bi₂Se₃ by over half."], "caution": "Some of these results are doubtful; see the notes after them.", "values": {"sites": {"Zr": {"Vzz_1e21_V_per_m2": -5.38, "asymmetry": 0.77, "isotope": "91Zr", "quadrupole_coupling_size_MHz": 22.9, "highest_NQR_line_MHz": 6.28}, "Ir1": {"Vzz_1e21_V_per_m2": 19.4, "asymmetry": 0.0, "Vzz_axis": "along c", "isotope": "191Ir", "quadrupole_coupling_size_MHz": 382, "highest_NQR_line_MHz": 191}, "Ir2": {"Vzz_1e21_V_per_m2": 12.4, "asymmetry": 0.0, "Vzz_axis": "along c", "isotope": "191Ir", "quadrupole_coupling_size_MHz": 244, "highest_NQR_line_MHz": 122}, "Sn": {"Vzz_1e21_V_per_m2": 5.33, "asymmetry": 0.97}}}, "structure": {"cell": {"a": 7.343, "c": 7.405}, "sites": [["Zr", "6h", 0.0185, 0.4045, 0.25], ["Ir", "2b", 0, 0, 0.25], ["Ir", "4f", "1/3", "2/3", 0.5385], ["Sn", "6g", 0.7299, 0, 0]], "relaxed_in": "r²SCAN", "starting_structure": "a calculated one from the Materials Project"}, "ground_state": {"method": "r²SCAN", "program": "dft", "energy_above_hull_meV_per_atom": 0, "magnetic_order": "none"}, "notes_on_the_results": {"notes": ["By Löwdin's projections in the DFT code, Ir1's d orbitals hold 8.14 electrons, and dxy + dx²−y² − (dxz + dyz)/2 − dz² is −0.04, with z along the axis of Vzz; Ir2's d orbitals hold 8.08 electrons, and dxy + dx²−y² − (dxz + dyz)/2 − dz² is +0.03, with z along the axis of Vzz. These counts move charge from anions to cations, so they compare only between sites with like neighbours, and to about 0.03 electron. A positive imbalance makes Vzz more positive, but uneven p orbitals, which aren't counted, often outweigh it.", "The gradient at Ir1 and Ir2 is less sure than the known error says.", "At Zr and Sn, a coarser mesh of k-points may change the gradient by up to a quarter, or by 0.04 × 10²¹ V/m² where it is small.", "Where the asymmetry is near 1, Vzz's sign and axis say little.", "The remaining notes are on the crystal's structure and ground state.", "Spin–orbit coupling takes the ground state's density of states at the Fermi level from 0.42 to 0.33 per eV per atom."]}, "run_times": {"this_property": ["r²SCAN single point with electric field gradients (18 atoms, 9×9×9 k-mesh): 67 s on 4 vCPUs (AMD EPYC).", "r²SCAN single point with electric field gradients on a coarser k-mesh as a check (18 atoms, 7×7×7 k-mesh): 1.8 min on 4 vCPUs (Intel Xeon).", "r²SCAN single point (18 atoms, 7×7×7 k-mesh): 24 s on 16 vCPUs (AMD EPYC).", "Together these used 18 vCPU-minutes."]}}